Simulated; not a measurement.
{"formula": "LaCuOTe", "space_group": "P4/nmm", "property": "vacancy", "of": {"defect": "O vacancy", "charge": 0}, "method": {"name": "r²SCAN supercell, relaxed in a fixed cell", "program": "dft", "known_error": "In 25 pure metals the vacancy's energy was 0.3 eV from the measured one on average and up to 1.1 eV off, and O's in twelve oxides 0.8 eV and up to 1.9; no alloy or metallic compound was checked, and of magnetic compounds only two oxides, whose O vacancies were 0.3 and 0.9 eV too high."}, "notes": ["It is in a supercell of 64 atoms that repeats every 11.8 Å.", "In the compound the chemical potential of O is at most its element's, and wherever it is lower, the vacancy costs less by as much.", "Only the neutral defect was calculated, though in a crystal with a gap a charged one may cost less.", "The values leave out spin–orbit coupling.", "The remaining notes are on the crystal's structure and ground state.", "r²SCAN puts Cu's and Ag's filled d levels too high, so such a compound's gap is typically 0.6 to 1.1 eV too narrow, and can close.", "With spin–orbit coupling a gap in r²SCAN is usually too narrow, so it needn't be nearer the real one than the gap without."], "values": {"formation_energy_with_its_atom_put_in_its_element_eV": 6.61, "the_same_with_no_atom_moved_eV": 6.77, "element_as": "O₂ molecules", "change_of_net_moment_muB": 0.0}, "structure": {"origin_choice": 2, "cell": {"a": 4.178, "c": 9.376}, "sites": [["La", "2c", 0.25, 0.25, 0.3737], ["Cu", "2a", 0.75, 0.25, 0], ["O", "2b", 0.75, 0.25, 0.5], ["Te", "2c", 0.25, 0.25, 0.8266]], "relaxed_in": "r²SCAN", "starting_structure": "a calculated one from the Materials Project"}, "ground_state": {"method": "r²SCAN", "program": "dft", "energy_above_hull_meV_per_atom": 9, "magnetic_order": "none"}, "notes_on_the_results": {"notes": ["Relaxing moves the nearest atoms: 4 La by 0.08 Å outwards.", "The crystal's gap in r²SCAN is 1.48 eV, and the vacancy leaves 2.0 electrons in it, about 0.8 eV above the valence band.", "A learned potential (PET-OMat) gave DFT its first guess, and found no other low minimum by pushing the atoms around this vacancy."]}, "run_times": {"this_property": ["The learned potential PET-OMat, relaxations of a supercell with a vacancy (63 atoms, 1 defect position): 42 s on 16 vCPUs (AMD EPYC).", "r²SCAN relaxation in a fixed cell, 2 runs (9 k-points): 34 s (63 atoms, 5 steps) and 36 s (64 atoms, 4 steps) on 16 vCPUs (AMD EPYC).", "r²SCAN single point, 4 runs: from 25 s (63 atoms, 16 k-points) to 38 s (63 atoms, 9 k-points, spin-polarised) on 16 vCPUs (AMD EPYC), summing to 2.1 min.", "r²SCAN single point, 2 runs: 9 s (8 atoms, 72 k-points) and 54 s (63 atoms, 9 k-points) on 4 vCPUs (AMD EPYC).", "r²SCAN single point (8 atoms, 128 k-points): 7 s on 4 vCPUs (Intel Xeon).", "Together these used 69 vCPU-minutes.", "Its runs, timed or not, include those on the perfect crystal, but not any shared ones behind its element's energy."]}}